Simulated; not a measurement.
{"formula": "Ac2ClF5", "space_group": "Immm", "property": "Bader charges", "method": {"name": "r²SCAN, with Bader's analysis of the density", "program": "our DFT code", "known_error": "In our tests on over 100 crystals, our DFT code's and VASP's mean charges of an element differed by 0.01 e in the median, and by about 0.3 e at most, in perchlorates, where our DFT code's match a calculation with all the electrons."}, "notes": ["A Bader charge is not an oxidation state: in a salt it's usually smaller, and in an alloy it also counts how the atoms share the space.", "Our own script averages the atoms' charges, and gives any maximum of the density on a bond between two like atoms of a non-metal or metalloid to those atoms.", "The values leave out spin–orbit coupling.", "The remaining notes are on the crystal's structure and ground state.", "The gap of a halide in r²SCAN is typically 25 to 35% too narrow, by our tests."], "values": {"mean_charges_e": {"Ac": 2.47, "Cl": -0.81, "F": -0.83}, "mean_basin_volumes_Å3": {"Ac": 21.3, "Cl": 34.2, "F": 15.5}}, "structure": {"cell": {"a": 4.203, "b": 7.548, "c": 9.749}, "sites": [["Ac", "4i", 0, 0, 0.2591], ["Cl", "2b", 0, 0.5, 0.5], ["F", "2c", 0.5, 0.5, 0], ["F", "8l", 0, 0.3215, 0.1875]], "relaxed_in": "r²SCAN", "starting_structure": "a calculated one from the Alexandria database"}, "ground_state": {"method": "r²SCAN", "program": "our DFT code", "energy_above_hull_meV_per_atom": 51, "magnetic_order": "none"}, "run_times": {"this_property": ["Our DFT code, r²SCAN single point with Bader charges (8 atoms, 288 k-points): 25 s on 4 vCPUs (Intel Xeon)."]}}